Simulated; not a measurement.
{"formula": "Au6Zn8In", "space_group": "R-3", "property": "Mössbauer parameters", "of": {"nucleus": "197Au"}, "method": {"name": "r²SCAN", "program": "dft", "known_error": "Those of linear gold(I) were 11 to 38% too small, and those of square-planar gold(III) up to 1.9 mm/s off, most of all where the measured one is near zero."}, "notes": ["Spin–orbit coupling is left out, which can move the gradients at and beside Au and In. In our tests it moved some heavy elements' by next to nothing, and Bi's in Bi₂Se₃ by over half.", "The line was fitted to shifts from −1.47 to +2.45 mm/s, so one outside that range may be further off."], "values": {"sites": {"Au": {"isomer_shift_mm_per_s": null, "quadrupole_splitting_mm_per_s": -1.1, "Vzz_1e21_V_per_m2": -9.71, "asymmetry": 0.64, "Vzz_axis": "at 29° to its shortest bond (to Zn)"}}}, "structure": {"cell": {"a": 7.584, "c": 16.07}, "sites": [["Au", "18f", 0.0004, 0.3461, 0.9428], ["Zn", "6c", 0, 0, 0.3338], ["Zn", "18f", 0.0009, 0.6705, 0.8819], ["In", "3a", 0, 0, 0]], "relaxed_in": "r²SCAN", "starting_structure": "a calculated one from the Alexandria database"}, "ground_state": {"method": "r²SCAN", "program": "dft", "energy_above_hull_meV_per_atom": 22, "magnetic_order": "none"}, "notes_on_the_results": {"notes": ["The parameters are for atoms at rest. Velocities are for the γ ray of 77.3 keV. The splitting has the sign of eQVzz, for the ground level's tabulated quadrupole moment Q of +547 mb (Stone, IAEA, INDC(NDS)-0833, 2021).", "At Au the isomer shift comes out as +3.62 mm/s.", "At Au, a coarser mesh of k-points changes the quadrupole splitting by 0.10 mm/s.", "By Löwdin's projections in the DFT code, Au's d orbitals hold 9.76 electrons, and dxy + dx²−y² − (dxz + dyz)/2 − dz² is 0.00, with z along the axis of Vzz. These counts move charge from anions to cations, so they compare only between sites with like neighbours, and to about 0.03 electron. A positive imbalance makes Vzz more positive, but uneven p orbitals, which aren't counted, often outweigh it.", "The isomer shift is against a source in Pt, from the density at the nucleus by a straight line that is fitted to the measured shifts of 12 sites. It misses those by nearly a fifth of their range, so the shift isn't given as a value."]}, "run_times": {"this_property": ["r²SCAN single point with electric field gradients (15 atoms, 9×9×9 k-mesh): 77 s on 4 vCPUs (Intel Xeon).", "r²SCAN single point with electric field gradients on a coarser k-mesh as a check (15 atoms, 324 k-points): 32 s on 4 vCPUs (Intel Xeon).", "r²SCAN single point (15 atoms, 7×7×7 k-mesh): 18 s on 16 vCPUs (AMD EPYC).", "Together these used 12 vCPU-minutes."]}}